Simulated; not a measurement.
{"formula": "Zr2Ni3RhSi4", "space_group": "P-4m2", "property": "plasma frequency and Fermi velocity", "method": {"name": "r²SCAN", "program": "The DFT code and BoltzTraP2 26.3.1", "known_error": "In our tests on 28 metals, its plasma frequencies missed the measured ones by 13% in the median and were mostly too high, most of all in the magnets Fe and FeSn, at 1.7 and 2.6 times the measured."}, "notes": ["BoltzTraP2 interpolated the bands from 1223 irreducible k-points. The sums over the Fermi surface are at 300 K, without spin–orbit coupling. The plasma frequency is Drude's, unscreened. All electrons are taken to have one mean free path λ, which isn't calculated. Correlations that make electrons heavier are left out.", "These are the figures of the magnetic order that is given, and can change much with that order."], "caution": "The crystal's structure or ground state is in some doubt; see the notes after the results.", "values": {"plasma_frequency_eV": 2.99, "rms_fermi_velocity_1e5_m_per_s": 4.32, "resistivity_times_mean_free_path_1e-16_ohm_m2": 25.7, "lowest_plasma_frequency_eV": 2.54, "highest_plasma_frequency_eV": 3.19, "resistivity_times_mean_free_path_along_best_axis_1e-16_ohm_m2": 22.9, "resistivity_times_mean_free_path_along_worst_axis_1e-16_ohm_m2": 34.1}, "structure": {"cell": {"a": 3.849, "c": 9.388}, "sites": [["Zr", "2g", 0, 0.5, 0.2601], ["Ni", "1a", 0, 0, 0], ["Ni", "2g", 0, 0.5, 0.6225], ["Rh", "1b", 0.5, 0.5, 0], ["Si", "1c", 0.5, 0.5, 0.5], ["Si", "1d", 0, 0, 0.5], ["Si", "2g", 0, 0.5, 0.8581]], "relaxed_in": "r²SCAN", "starting_structure": "a calculated one from the Alexandria database"}, "ground_state": {"method": "r²SCAN", "program": "dft", "energy_above_hull_meV_per_atom": 10, "magnetic_order": "antiferromagnetic"}, "notes_on_the_results": {"notes": ["The plasma frequency is 3.19 eV in the ab plane and 2.54 along c, with a root mean square of 2.99. On their own k-mesh, these sums have 0.26 states per eV and atom at the Fermi level.", "The resistivity times λ is 22.9 × 10⁻¹⁶ Ω m² in the ab plane and 34.1 along c, with a harmonic mean of 25.7.", "The remaining notes are on the crystal's structure and ground state.", "Only some starts reach its moments, and DFT often gives such a metal moments that the real one lacks, so this one's may not be real."]}, "run_times": {"this_property": ["r²SCAN single point with band energies, 13 runs (20 atoms, 400 k-points, spin-polarised): from 46 s (bands at 38 k-points) to 2.7 min (bands at 320 k-points) on 16 vCPUs (AMD EPYC), summing to 24 min.", "BoltzTraP2, band interpolation and Boltzmann transport, 5 runs (20 atoms): from 5 s (16 bands, 38 irreducible k-points) to 16 s (14 bands, 1,223 irreducible k-points) on 4 vCPUs (AMD EPYC), summing to 41 s.", "Together these used 6.6 vCPU-hours."]}}